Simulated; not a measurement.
{"formula": "RbMnF4", "space_group": "P2_1/c", "property": "band gap", "method": {"name": "HSE06, without phonons or spin–orbit coupling", "program": "dft", "known_error": "In our tests on 44 magnetic insulators of 3d metals, HSE06 missed the measured gap, mostly an edge of absorption, by 0.7 eV on average, and was usually too wide."}, "notes": ["The least direct gap is taken within one spin.", "Excitations within a partly filled d shell can absorb light far below this gap.", "Coordinates of k are in the reciprocal axes of the conventional cell.", "The remaining notes are on the crystal's structure and ground state.", "r²SCAN+U can choose the wrong magnetic order, or give one to a crystal that really has none."], "caution": "The crystal's structure or ground state is in some doubt; see the notes after the results.", "structure": {"cell": {"a": 6.018, "b": 7.799, "c": 7.845, "beta": 90.85}, "sites": [["Rb", "4e", 0.4819, 0.2051, 0.247], ["Mn", "2a", 0, 0, 0], ["Mn", "2c", 0, 0, 0.5], ["F", "4e", 0.08, 0.515, 0.2329], ["F", "4e", 0.0997, 0.2305, 0.0014], ["F", "4e", 0.2857, 0.5533, 0.9473], ["F", "4e", 0.2848, 0.5668, 0.5461]], "relaxed_in": "r²SCAN+U (U = 1.7 eV on Mn)", "starting_structure": "a measured one from the Crystallography Open Database"}, "values": {"band_gap_eV": 3.75, "gap_type": "indirect, but nearly direct", "valence_top_at": "zone-boundary point k = (0.5, 0, 0)", "conduction_bottom_at": "Γ", "least_direct_gap_eV": 3.78, "least_direct_gap_at": "Γ", "sizes_of_the_largest_moments_within_atomic_spheres_μB": {"Mn": 3.27}}, "measured": ["Measured: ordered moment 2.47 μB (for Mn, low temperature, neutron diffraction).", "Measured: ordered moment 2.97 μB (for Mn, 1.5 K, neutron powder diffraction)."], "ground_state": {"method": "r²SCAN+U", "program": "dft", "energy_above_hull_meV_per_atom": 0, "band_gap_eV": 2.06, "magnetic_order": "ferromagnetic", "kind_of_order_is_decided_in_this_method": false}, "notes_on_the_results": {"notes": ["Both edges belong to the majority spin.", "The remaining notes are on the crystal's structure and ground state.", "The magnetic order is undecided, since the lowest states are too close to rank with confidence."]}, "run_times": {"this_property": ["HSE06 single point with band energies (24 atoms, 24 k-points, bands at 5 k-points, spin-polarised): 75 s on 16 vCPUs (AMD EPYC)."]}}